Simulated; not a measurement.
{"fragment": "cyclo[CH2CH2CH2CH2CH]", "formula": "C5H9", "face": "NbSi₂(10-12)", "about": "Part of a network of reactions for the thermal atomic layer deposition of NbSi2 on itself. The slab was cut from the crystal at rev-vdW-DF2's lattice (a = 4.810, c = 6.607 Å), and is 7.6 Å thick, with its lowest 52% of atoms held and Si outermost. In rev-vdW-DF2 it had the lowest surface energy, by only 1 to 3%, of 24 endings of 6 low-index faces that aren't polar, each in its smallest cell, at chemical potentials midway between those of the film's equilibria with its two neighbouring solids. In rev-vdW-DF2's tests of this slab with Cl, CO and an adatom, a finer k-mesh than the energies' moved an energy of adsorption by up to 0.006 eV (0.5%), a wider cell (where the site was the same) by 0.01 eV (1.0%), and more held layers by 0.03 eV (2.5%), where the percentages are of those energies' mean size.", "method": "Plane-wave PAW DFT. rev-vdW-DF2 made the structures and vibrations, from starts that learned potentials proposed, and r²SCAN+rVV10, optB88-vdW and RPBE are single points on those structures. optB88-vdW is close kin to rev-vdW-DF2, so their agreement shows little, and RPBE has no dispersion, so it binds large fragments too weakly. A star marks what is adsorbed. Each fragment is alone in its cell on a clean face, where a film that grows is crowded and rough. Energies are electronic, with no zero-point energy unless they say so. The slab is Nb27Si60, with its lowest 45 atoms held, in a cell of 1.53 nm² by 25 Å, with a dipole correction. Its k-mesh is 2×2 shifted for structures and 3×3 shifted for energies, which are extrapolated from a Gaussian smearing of 0.2 eV. Each energy had a search for lower electronic states. rev-vdW-DF2's also tested for a magnet, and the other methods have spin only where it found one. Free molecules and solids were relaxed in rev-vdW-DF2 too, in cells and meshes of their own, and each method has one cutoff for them and the slab. Atoms count as bonded within 1.22 times the sum of their covalent radii plus 0.1 Å, and hollows of different stacking aren't told apart. Wavenumbers are with the slab held still, so by the reduced mass the stretch of a bond to one of its atoms is too low, by up to about half where that atom is much the lighter.", "search": "The learned potential PET-MAD relaxed 112 starts, which were made by docking it at random sites. It then tried 96 changes to the lowest. Another learned potential relaxed 144 more starts. DFT relaxed 5 of the proposed structures.", "known_errors": ["Against 9 binding energies of H, O and small molecules on Ru, Rh and Ir, derived from measurements, the mean absolute error was 0.33 eV (29% of the mean size) in rev-vdW-DF2, 0.49 (43%) in r²SCAN+rVV10, 0.33 (29%) in optB88-vdW and 0.29 (25%) in RPBE. In rev-vdW-DF2, all of them were too strong. RPBE's error is mostly that of NH₃ and two alkanes, which it binds too weakly or not at all. In rev-vdW-DF2, 7 differences between them of over 0.2 eV (0.61 on average) were 25% off, and 100% had the right sign. So rev-vdW-DF2 missed our pass mark (0.2 eV and 25%, with differences under 50% off and 85% right in sign). Trends between faces are barely tested. No measured case had a halogen, a precursor or a large ligand, or was on Mo or a compound.", "A random 75 early fragments were searched again, about three times as hard and from another seed. In rev-vdW-DF2 that found a state over 0.1 eV lower (3% of a mean formation energy) in 6 of them, by at most 0.8 eV. The larger ones among them had had about 50 to 65 starts on PET-MAD, where later ones have 112."], "formation_energy_eV": {"reaction": "5 CH4(g) → cyclo[CH2CH2CH2CH2CH]* + 5.5 H2(g)", "rev-vdW-DF2": 3.07, "r²SCAN+rVV10": 3.47, "optB88-vdW": 3.07, "RPBE": 4.59, "range": "1.52 eV, 43% of their mean size (0.40 eV without RPBE)", "signs": "agree"}, "in_rev-vdW-DF2": {"bonded": "C to 1 Nb and 1 Si; H to 1 Nb", "bonds_to_the_slab_Å": {"C1–Si(s)": [1.94], "C1–Nb(s)": [2.71], "H2–Nb(s)": [2.12]}, "own_bonds_Å": {"C1–C3": 1.56, "C3–C6": 1.53, "C6–C9": 1.53, "C1–C12": 1.56, "C9–C12": 1.53}, "bader_charge_e": -0.65, "bader_charges_e": {"C1": -0.68, "C3": 0.03, "C6": 0.04, "C9": 0.04, "C12": 0.03}, "work_function_eV": {"clean": 4.98, "with_it": 4.5}, "d_band_centre_of_the_bonded_atoms_when_clean_eV": 0.64, "largest_move_of_a_slab_atom_Å": 0.1, "wavenumbers_cm-1": "57 59 92 115 201 218 290 449 550 625 814 840 869 884 897 917 977 1013 1015 1091 1105 1133 1211 1214 1263 1284 1289 1299 1333 1431 1435 1440 1453 2503 2914 2926 2933 2940 2962 2983 2997 3001", "poses_and_their_eV_above_it_on_the_structures_mesh": [["C to 1 Nb and 1 Si; H to 1 Nb", 0.0], ["C to 1 Nb and 1 Si; H to 1 Nb", 0.02], ["C to 1 Nb and 1 Si; H to 1 Nb", 0.08], ["C to 1 Si", 0.16]], "structure_Å": "C1 0.00 0.00 1.53; H2 0.95 0.61 1.34; C3 0.45 -1.21 2.41; H4 0.35 -2.18 1.90; H5 1.52 -1.10 2.67; C6 -0.42 -1.11 3.67; H7 -1.41 -1.56 3.49; H8 0.03 -1.63 4.53; C9 -0.56 0.40 3.88; H10 -1.35 0.67 4.59; H11 0.39 0.82 4.25; C12 -0.86 0.92 2.46; H13 -1.93 0.81 2.24; H14 -0.61 1.98 2.32; Nb(s) 1.38 0.56 -0.73; Si(s) -0.98 -0.65 0.00"}, "run_times": ["a search for a fragment's poses with the learned potential PET-MAD (101 atoms): 675 s on 16 vCPUs (AMD EPYC).", "relaxations with a learned potential, and not DFT (101 atoms): 28 s on one shared H100.", "rev-vdW-DF2 relaxation of a slab, 6 runs (87 to 101 atoms): 33 to 303 s each on 16 vCPUs (AMD EPYC).", "rev-vdW-DF2 single point on a slab, with a search for lower electronic states, 3 runs (87 to 101 atoms): 16 to 349 s each on 16 vCPUs (AMD EPYC, Intel Xeon).", "r²SCAN+rVV10 single point on a slab, with a search for lower electronic states, 2 runs (87 to 101 atoms): 89 to 139 s each on 16 vCPUs (AMD EPYC).", "optB88-vdW single point on a slab, with a search for lower electronic states, 2 runs (87 to 101 atoms): 48 to 64 s each on 16 vCPUs (AMD EPYC).", "RPBE single point on a slab, with a search for lower electronic states, 2 runs (87 to 101 atoms): 24 to 38 s each on 16 vCPUs (AMD EPYC).", "rev-vdW-DF2 force constants of an adsorbate by finite differences in the DFT code, 3 runs (101 atoms): 427 to 1,387 s each on 16 vCPUs (AMD EPYC, Intel Xeon)."]}